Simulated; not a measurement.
{"material": "amorphous Hf₅₁Ti₄₉ oxide", "family": "amorphous high-κ oxides", "design": {"base": "Hf", "second": "Ti", "second_percent": 49, "third": null, "third_percent": 0, "fourth": null, "fourth_percent": 0, "nitrogen": 0}, "nominal_atomic_percent": {"Hf": 17.0, "O": 66.67, "Ti": 16.33}, "method": "The learned potential PET-MAD-S 1.6 cooled 6 melts of about 100 atoms (starting temperature 3700 to 4200 K) at 81 to 280 K/ps, with its pressure corrected to DFT's, to 45% of their starting temperature, and then to 300 K in a few ps. r²SCAN+rVV10 then relaxed each glass's atoms and volume at 0 K. Springs kept the hot anions from pairing. So fast a quench leaves more disorder than a real glass has, and the composition may really crystallise or unmix. VASP then calculated the cells in r²SCAN+rVV10 at one k-point, without spin. A cell counts as relaxed if no force is over 0.15 eV/Å. A learned potential proposes how the ions follow a strain or a field, and directions in which it slides are pinned. That can leave one cell's modulus a fifth too high. The moduli are Voigt's averages, an upper bound. Neighbours are counted within 1.32 times the cation's usual distance to its three nearest anions, and their means are over the cations. The mean bond length averages each kind of bond's median. The formation energy is from the elements' crystals and molecules, whose runs had their own cutoff and k-meshes, with no correction. The electrons' responses are plain r²SCAN's. The spectrum is of independent electrons on a finer mesh, with the empty bands raised by HSE06's shift. Tauc's line is fitted where α is 30,000 to 200,000 per cm, and no gap is given where it ends well below the cells' lowest transitions. The index is at 633 nm, from ε∞ in a finite field, with that spectrum's dispersion.", "check_against_measurements": {"summary": "Against measurements on dense films and bulk glasses of oxides and oxynitrides, this method's mean error, and its root-mean-square error in a change, were: density 1% low and 5% (45 cases); Young's modulus 18% low and 21% (29 cases); index 1% high and 3% (34 cases); dielectric constant κ 3% low and 37% (76 cases); Tauc gap 13% low and 23% (31 cases, and 1 with no value). Over amorphous materials of all sorts, they were 1% high and 2% for 50 bond lengths, and 1% high and 13% for 53 coordination numbers. No formation energy or thermal conductivity was compared.", "properties": {"density": {"bar": "met", "least_change_taken_as_resolved": "12%"}, "Young's modulus": {"bar": "missed, with an error in a change of 21% (23% among films), against a bar of 11% and 64% for predicting no change", "least_change_taken_as_resolved": "26%"}, "refractive index": {"bar": "missed, with an error in a change of 4.1% among films, against a bar of 3.5% and 19% for predicting no change", "least_change_taken_as_resolved": "7%"}, "dielectric constant κ": {"bar": "missed, with an error in a change of 37% (45% among films), against a bar of 15% and 90% for predicting no change", "least_change_taken_as_resolved": "57%"}, "Tauc gap": {"bar": "missed, with an error in a change of 23%, against a bar of 9% and 39% for predicting no change", "least_change_taken_as_resolved": "26%"}, "mean bond length": {"bar": "missed, with an error in a change of 2.7% among films, against a bar of 2% and 22% for predicting no change", "least_change_taken_as_resolved": "4%"}, "mean coordination number": {"bar": "missed, with an error in a change of 13% (15% among films), against a bar of 10% and 69% for predicting no change", "least_change_taken_as_resolved": "17%"}}}, "density_g_per_cm3": {"mean": 6.911, "standard_error": 0.109, "cells": 6}, "youngs_modulus_gpa": {"mean": 122.311, "standard_error": 7.715, "cells": 5}, "refractive_index": {"mean": 2.278, "standard_error": 0.008, "cells": 4}, "static_dielectric_constant": {"mean": 26.342, "standard_error": 0.914, "cells": 4}, "tauc_gap_ev": {"mean": 4.167, "standard_error": 0.019, "cells": 4}, "mean_coordination": {"mean": 6.08, "standard_error": 0.067, "cells": 6}, "mean_bond_length_angstrom": {"mean": 2.031, "standard_error": 0.003, "cells": 6}, "formation_energy_ev_per_atom": {"mean": -3.513, "standard_error": 0.002, "cells": 6}, "reuss_lower_bound_on_youngs_modulus_gpa": 93.48, "neighbours": {"Hf": {"O": {"number": 6.588, "median_distance_angstrom": 2.112}}, "O": {"Hf": {"number": 1.68, "median_distance_angstrom": 2.112}, "Ti": {"number": 1.36, "median_distance_angstrom": 1.931}}, "Ti": {"O": {"number": 5.551, "median_distance_angstrom": 1.931}}}, "spectrum": {"note": "Near and below the gap it includes the defect states that so fast a quench leaves.", "photon_energy_ev": [3.2, 3.7, 4.2, 4.7, 5.2, 5.7, 6.2, 6.7, 7.2], "epsilon_2": [0.0, 0.0, 0.025, 0.876, 2.768, 4.165, 4.59, 4.567, 4.924]}, "notes_on_the_results": {"remarks": ["1 of the 6 melts showed Bragg peaks at first, and ended amorphous only when cooled again, faster.", "Cell 2 gave no elastic constants. They came out unstable, which this method's noise can cause.", "HSE06's highest filled and lowest empty levels at Γ, which may be a defect's, lie 4.33, 4.20, 4.30, 4.08 eV apart in the cells. It puts the six levels on each side of the gap 1.21 eV further apart, on average, than r²SCAN does.", "Tauc's line is fitted to the cells' mean r²SCAN spectrum of independent electrons, raised by that much, where α is 30,000 to 200,000 cm⁻¹. α first reaches 10,000 cm⁻¹ at 4.40 eV and 100,000 cm⁻¹ at 4.85 eV.", "The cells' own indices are 2.283, 2.296, 2.268, 2.263, and those cells' mean density is 7.074 g/cm³."]}, "run_times": ["melt and quench on the learned potential PET-MAD-S 1.6 (with VASP's single points, to correct its pressure), 4 runs (99 atoms): 5,381 to 6,825 s each on 4 vCPUs (AMD EPYC, Intel Xeon).", "r²SCAN+rVV10 relaxation in VASP, 6 runs (99 to 102 atoms): 677 to 2,479 s each on 16 vCPUs (AMD EPYC).", "r²SCAN response to a field in VASP, 4 runs (99 to 102 atoms): 1,191 to 2,645 s each on 16 vCPUs (AMD EPYC, Intel Xeon).", "r²SCAN+rVV10 force constants in VASP, 4 runs (99 to 102 atoms): 736 to 1,477 s each on 16 vCPUs (AMD EPYC, Intel Xeon).", "r²SCAN+rVV10 elastic constants in VASP, 5 runs (99 to 102 atoms): 1,057 to 3,482 s each on 16 vCPUs (AMD EPYC, Intel Xeon).", "HSE06 levels in VASP, 4 runs (99 to 102 atoms): 212 to 363 s each on 16 vCPUs (AMD EPYC, Intel Xeon).", "r²SCAN optical spectrum in VASP, 4 runs (99 to 102 atoms): 498 to 847 s each on 16 vCPUs (AMD EPYC, Intel Xeon).", "r²SCAN+rVV10 elastic constants in VASP, with no result: 1,306 s on 16 vCPUs (AMD EPYC).", "melt and quench on the learned potential PET-MAD-S 1.6, 2 runs (102 atoms): 5,713 to 10,326 s each on 4 vCPUs (Intel Xeon)."]}